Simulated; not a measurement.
{"formula": "NiNbO4", "space_group": "P2/c", "property": "refractive index and optical absorption", "method": {"name": "r²SCAN+U by independent particles, moved to HSE06's gap, without excitons, local fields, phonons or spin–orbit coupling", "program": "dft", "known_error": "We have no test on magnets, and in our tests on 54 other crystals with direct gaps over 1.2 eV, it missed the refractive index measured below the gap by 3% on average."}, "notes": ["HSE06 can hold up moments and open a false gap in a compound that is really a metal, as many with one d electron or a mixed valence are.", "The onsets share the error of HSE06's gap. In our tests on 44 magnetic insulators of 3d metals, HSE06 missed the measured gap, mostly an edge of absorption, by 0.7 eV on average, and was usually too wide.", "Coordinates of k are in the reciprocal axes of the conventional cell.", "The remaining notes are on the crystal's structure and ground state.", "In our tests on oxides, the gap in r²SCAN with a U missed measured ones by 0.5 eV on average, and was about as often too wide as too narrow.", "r²SCAN+U can choose the wrong magnetic order, or give one to a crystal that really has none."], "caution": "Some of these results are doubtful; see the notes after them.", "structure": {"cell": {"a": 4.539, "b": 5.45, "c": 5.043, "beta": 94.22}, "sites": [["Ni", "2e", 0, 0.1501, 0.25], ["Nb", "2f", 0.5, 0.6889, 0.25], ["O", "4g", 0.231, 0.1024, 0.9116], ["O", "4g", 0.2686, 0.3867, 0.4145]], "relaxed_in": "r²SCAN+U (U = 2.4 eV on Ni)", "starting_structure": "a calculated one from the Alexandria database"}, "values": {"refractive_index_at_long_wavelengths": 2.89, "electronic_permittivity": 8.34, "refractive_index_at_589_nm": 3.83, "refractive_index_at_589_nm_by_polarisation": {"at 32° from c": 3.19, "along b": 4.06, "at 36° from a": 4.18}, "birefringence_at_long_wavelengths": 0.627, "birefringence_at_589_nm": 0.986, "abbe_number": null, "onset_of_direct_absorption_at_1_per_μm_eV": 1.86, "onset_above_band_gap_eV": 0.36, "onset_of_direct_absorption_at_10_per_μm_eV": 1.89, "direct_absorption_at_589_nm_per_μm": 22, "efficiency_of_an_ideal_solar_cell_0.5_μm_thick_by_direct_absorption_percent": 19.7}, "ground_state": {"method": "r²SCAN+U", "program": "dft", "energy_above_hull_meV_per_atom": 109, "magnetic_order": "ferromagnetic"}, "notes_on_the_results": {"notes": ["Every transition is moved up by 1.39 eV, which makes the least direct gap 1.86 eV, as in HSE06. The band gap in HSE06 is 1.49 eV, and without phonons nothing is absorbed between the two.", "The transition across r²SCAN+U's least direct gap, at a point near k = (0.35, 0, 0.37), is weak: its Kane energy 2|p|²/m is 0.01 eV, as a mean over polarisations. No transition at that point up to 3.0 eV higher has a mean Kane energy of 1 eV. But absorption is strong just above that gap, so the transition across the least direct gap doesn't describe the edge.", "Some polarisation reaches 1 per μm at 1.86 eV, and at 1.94 eV all of them do, a spread of 0.08 eV. The first polarisation lies at 20° from a and the last at 19° from c, 87° apart.", "Up to 9 eV, the mean ε₂, smoothed by 0.1 eV, has peaks of 9.8 at 2.5 eV and 7.6 at 6.1 eV.", "Light of 589 nm lies above the direct gap, so the index there is the real part of a complex one, which we haven't tested and which can change fast with the wavelength. The mean index doesn't rise from 656 nm to 486, where it is 4.12 and 3.12, so it has no Abbe number.", "Sunlight (AM1.5G) offers 29.3 mA/cm² above the band gap of 1.49 eV, of which a film 500 nm thick on a mirror, with no reflection at its front, absorbs 18.1 by direct transitions. With only the radiative loss of a perfect absorber with that gap, a film's efficiency would be 19.7%. With so indirect a gap a real film also absorbs with a phonon's help, as silicon does, and could be far more efficient. That is as uncertain as the absorption near the edge.", "The shift exceeds the gap that it corrects, so the strength of the absorption near the edge is uncertain. Where that absorption is strong, the index is uncertain too, even at long wavelengths. In a magnet one shift for all transitions is crude, and those within an ion's own shell, which colour many such crystals, are missing."]}, "run_times": {"this_property": ["HSE06 single point with band energies (12 atoms, 60 k-points, bands at 13 k-points, spin-polarised): 35 s on 16 vCPUs (AMD EPYC).", "r²SCAN+U single point with independent-particle optics, 2 runs (12 atoms, 336 k-points, spin-polarised): 37 s (1 k-point for the optics, 35 empty bands) and 3.9 min (51 empty bands, k·p interpolation between the k-points) on 16 vCPUs (AMD EPYC).", "Together these used 82 vCPU-minutes."]}}